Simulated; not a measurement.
{"formula": "CuRhAsO6", "space_group": "P-31c", "property": "lattice thermal conductivity", "of": {"temperature_K": 600}, "method": {"name": "the phonons' Boltzmann equation with three-phonon, four-phonon and isotope scattering but none by electrons or spins, and wave-like tunnelling between branches, on forces from r²SCAN", "program": "The DFT code, phono3py 4.13 and FourPhonon 1.3, with our own scripts for the force constants", "known_error": "In our test on six metals, against the lattice's part in published calculations that have the electrons' scattering, three came within 15% and three were about 2 to 4 times too high, and four carbides and nitrides that we checked for their high values were 4 to 9 times too high."}, "notes": ["The crystal is taken as perfectly ordered, and any mixing of its elements on one kind of site, as in a solid solution, would usually lower the conductivity, and greatly if their masses differ widely.", "The conductivity is a mean over directions, for the perfect lattice as it is at 0 K, whether or not that survives to this temperature.", "The force constants were fitted to the forces in 78 randomly displaced supercells, without the long-range forces of Born charges, which need a gap.", "The forces are those of the ferromagnetic state that was calculated, at 0 K. Heat that the spins carry is left out, and so is their scattering of phonons. That scattering would lower the lattice's part, above all where the spins are disordered.", "In r²SCAN the crystal has no gap, or one of under 0.1 eV. Heat that electrons carry, which is most of a good metal's, is left out, and so is their scattering of phonons. In our test, InAs, InSb and black phosphorus, whose calculated gaps are under 0.1 eV, came within 13% of their measured conductivities. Cu, TiC and θ-TaN came within 15% of the lattice's part in published calculations that have that scattering, but W was 4 times as high. Al was about 2 to 3.5 times as high as published even without it. TiN, HfN, TaC and NbC, which were checked for their high values, were 4 to 9 times as high as published lattice parts.", "The strongest bonds set the cubic forces' share, which says little of a loosely held atom.", "The carriers' medians are weighted by the heat that each mode carries, and that of the free path needn't be the product of the other two. These medians follow whichever modes still carry the heat, so more scattering can raise them.", "Branches are counted from the lowest at each wavevector.", "The phonons' mesh has 405 wavevectors, and a listed mode's share of the heat is that of all its equivalent wavevectors together. The modes nearest Γ also stand for the longer waves that the mesh misses, so their shares, and those of the lowest frequencies, depend on the mesh.", "Tunnelling between branches is in the conductivity, and is left out of the shares of the heat and of the medians.", "The heat capacity and the diffusivity too are the vibrations' alone.", "The supercells' electrons are smeared by 0.2 eV, which weakens any anomaly that comes from the Fermi surface.", "Wavevectors q are in the reciprocal axes of the conventional cell.", "The remaining notes are on the crystal's structure and ground state.", "r²SCAN binds monovalent Cu in oxides too weakly against divalent Cu and the metal, by about 0.1 eV for each Cu atom in our test against measurement. So it makes Cu₂O unstable against CuO and Cu, though the real one is stable.", "Without a U, r²SCAN can turn an insulating oxide or halide with moments into a metal.", "r²SCAN can give a metal moments that are too large, or that the real one lacks, and can choose the wrong order."], "caution": "Some of these results are doubtful; see the notes after them.", "values": {"conductivity_W_per_m_K": 3.9, "conductivity_by_axis_W_per_m_K": {"a": 4.5, "b": 4.5, "c": 2.8}, "isotopically_pure_conductivity_W_per_m_K": 3.9, "conductivity_in_100_nm_grains_W_per_m_K": 3.5, "conductivity_by_axis_within_one_100_nm_grain_W_per_m_K": {"a": 4.0, "b": 4.0, "c": 2.5}, "frequency_below_which_heat_is_carried_in_100_nm_grains_cm-1": {"50%": 97, "90%": 277}, "percent_of_heat_by_the_lowest_three_branches_in_100_nm_grains": 52, "lattice_thermal_diffusivity_mm2_per_s": 1.0, "isochoric_heat_capacity_MJ_per_m3_K": 3.8, "heat_carriers": {"median_free_path_nm": 7.8, "median_speed_km_per_s": 3.6, "median_lifetime_ps": 2.0, "percent_of_heat_capacity_that_carries_half_the_heat": 1.6}, "frequency_below_which_heat_is_carried_cm-1": {"50%": 90, "90%": 259}, "percent_of_heat_by_frequency_cm-1": {"0 to 50": 15, "50 to 100": 42, "100 to 150": 22, "150 to 200": 7, "200 to 250": 4, "250 to 300": 3, "300 to 350": 2, "350 to 400": 2, "over 400": 4}, "percent_of_heat_by_branch": {"1": 13, "2": 25, "3": 17, "4": 14, "5": 8, "6": 1, "7 to 54": 21}, "modes_that_carry_the_most_heat": [{"branch": 3, "at": "q = (1/9, 0, 0)", "equivalent_wavevectors": 6, "frequency_cm-1": 62, "speed_km_per_s": 7.1, "lifetime_ps": 6.0, "percent_of_heat": 5.8}, {"branch": 4, "at": "q = (1/9, 0, 1/5)", "equivalent_wavevectors": 12, "frequency_cm-1": 72, "speed_km_per_s": 6.6, "lifetime_ps": 3.5, "percent_of_heat": 4.9}, {"branch": 2, "at": "q = (1/9, 0, 1/5)", "equivalent_wavevectors": 12, "frequency_cm-1": 40, "speed_km_per_s": 3.6, "lifetime_ps": 9.8, "percent_of_heat": 4.1}, {"branch": 2, "at": "q = (1/9, 0, 0)", "equivalent_wavevectors": 6, "frequency_cm-1": 35, "speed_km_per_s": 4.0, "lifetime_ps": 12, "percent_of_heat": 3.8}, {"branch": 3, "at": "q = (0, 0, 1/5)", "equivalent_wavevectors": 2, "frequency_cm-1": 43, "speed_km_per_s": 5.4, "lifetime_ps": 15, "percent_of_heat": 2.8}, {"branch": 3, "at": "q = (1/9, 0, 2/5)", "equivalent_wavevectors": 12, "frequency_cm-1": 63, "speed_km_per_s": 3.5, "lifetime_ps": 7.1, "percent_of_heat": 2.2}, {"branch": 2, "at": "q = (2/9, −1/9, 1/5)", "equivalent_wavevectors": 6, "frequency_cm-1": 68, "speed_km_per_s": 3.8, "lifetime_ps": 8.7, "percent_of_heat": 1.7}, {"branch": 2, "at": "q = (2/9, 0, 1/5)", "equivalent_wavevectors": 12, "frequency_cm-1": 68, "speed_km_per_s": 3.7, "lifetime_ps": 4.8, "percent_of_heat": 1.7}], "heat_capacity_weighted_anharmonic_linewidth_percent_of_frequency": 4.4, "cubic_forces_at_classical_thermal_displacements_percent_of_harmonic": 19, "four_phonon_percent_of_heat_carrying_phonons_scattering": 14, "tunnelling_percent_of_conductivity": 16}, "structure": {"cell": {"a": 4.926, "c": 8.56}, "sites": [["Cu", "2b", 0, 0, 0], ["Rh", "2c", "1/3", "2/3", 0.25], ["As", "2d", "2/3", "1/3", 0.25], ["O", "12i", 0.0177, 0.3601, 0.6312]], "relaxed_in": "r²SCAN", "starting_structure": "a calculated one from the Alexandria database"}, "ground_state": {"method": "r²SCAN", "program": "dft", "energy_above_hull_meV_per_atom": 101, "magnetic_order": "ferromagnetic"}, "notes_on_the_results": {"notes": ["The conductivity would be 14% higher without four-phonon scattering, and 2% lower in the relaxation-time approximation.", "Our own correction for the longest sound waves, which phono3py's mesh samples poorly, gives 9% of the conductivity.", "The grains' walls are taken to scatter every phonon. The conductivity in grains includes 0.63 W/(m K) of tunnelling, which was calculated again with the walls' scattering added to the modes' widths. The values by axis within one grain include tunnelling.", "Tunnelling isn't calculated again for the mean values without four-phonon scattering and with one isotope of each element, but is held at 0.63 W/(m K).", "By the fitted force constants, the lowest optical mode at Γ is 56 cm⁻¹, moving the atoms mostly perpendicular to c, with 37% of its kinetic energy on Rh, 33% on O and 30% on As; and the lowest mode of the waves that double the cell, at A, is 42 cm⁻¹, moving the atoms mostly perpendicular to c, with 33% of its kinetic energy on Rh, 30% on O, 25% on As and 12% on Cu. A mode can be low because its atoms are heavy, so these shares needn't show which atom is held most loosely. But a separate calculation by frozen waves gave 36 cm⁻¹ for the lowest optical mode at Γ. So at least one of the two calculations is off there, and the conductivity may be too.", "At 600 K its phonons are strongly damped. Heat then also shifts their frequencies, which is left out, and can change the value by a third or more.", "A separate calculation of its harmonic spectrum, by frozen waves, found no imaginary mode at its own wavevectors.", "The remaining notes are on the crystal's structure and ground state.", "The Cu and Rh ions lie on a symmetry axis and, by a rough count from the net moment, may have their d level partly filled, and no run started from a Jahn–Teller distortion that alternates from ion to ion. So r²SCAN could have missed a gap that needs such a distortion, or an order of the orbitals or charges.", "The ground state leaves out spin–orbit coupling, which is strong on Rh, and can change or remove the moments, and with them the order and any gap."]}, "run_times": {"this_property": ["Drawing of randomly displaced supercells: 3 s on 4 vCPUs (Intel Xeon).", "r²SCAN single point, 82 runs (spin-polarised): from 19 s (54 atoms, 3×3×3 k-mesh) to 5.6 min (90 atoms, 30 k-points) on 16 vCPUs, summing to 2.7 h.", "phono3py and FourPhonon, phonon Boltzmann transport with three-phonon scattering and randomly sampled four-phonon processes, after a fit of force constants to given forces (18 atoms, 405 three-phonon q-points): 4.1 min on 16 vCPUs (AMD EPYC).", "Together these used 45 vCPU-hours."]}}